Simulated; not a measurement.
{"step": "TiHNF* → TiHN* + F*", "face": "TiN(100)", "about": "Part of a network of reactions for the thermal atomic layer deposition of TiN on itself. The slab was cut from the crystal at rev-vdW-DF2's lattice (a = 4.230 Å), and is 6.4 Å thick, with its lowest 50% of atoms held and N and Ti outermost. In rev-vdW-DF2 it had the lowest surface energy of 6 endings with the film's own formula, of 6 low-index faces that aren't polar, each in its smallest cell. In rev-vdW-DF2's tests of this slab with Cl, CO and an adatom, a finer k-mesh than the energies' moved an energy of adsorption by up to 0.03 eV (1.4%), a wider cell (where the site was the same) by 0.010 eV (0.5%), and more held layers by 0.12 eV (6.2%), where the percentages are of those energies' mean size. Its low work function can bring the program's warning of density in the vacuum, but 7.5 Å more vacuum moved the energies of NH₃, NH₂ and Br by under 0.001 eV (0.1% of their binding). Vibrations are taken on a rigid slab, so by the reduced mass the stretch of a bond to one of its N, other than H's, can be a quarter or more too low.", "method": "Plane-wave PAW DFT in our DFT code. rev-vdW-DF2 made the structures and vibrations, from starts that learned potentials proposed, and r²SCAN+rVV10, optB88-vdW and RPBE are single points on those structures. optB88-vdW is close kin to rev-vdW-DF2, so their agreement shows little, and RPBE has no dispersion, so it binds large fragments too weakly. A star marks what is adsorbed. Each fragment is alone in its cell on a clean face, where a film that grows is crowded and rough. Energies are electronic, with no zero-point energy unless they say so. The slab is Ti48N48, with its lowest 48 atoms held, in a cell of 1.07 nm² by 22.5 Å, with a dipole correction. Its k-mesh is 2×2 shifted for structures and 3×3 for energies, which are extrapolated from a Gaussian smearing of 0.2 eV. Each energy had a search for lower electronic states. rev-vdW-DF2's also tested for a magnet, and the other methods have spin only where it found one. Wavenumbers are with the slab held still, so by the reduced mass the stretch of a bond to one of its atoms is too low, by up to about half where that atom is much the lighter. Reactants and products are each at their lowest found, and apart, from runs that aren't among those timed here. Atoms count as bonded within 1.22 times the sum of their covalent radii plus 0.1 Å, and hollows of different stacking aren't told apart.", "search": "The learned potential PET-MAD began 18 scans and 40 guesses with the bonds half made, and refined the lowest, which it also tried at 24 other places. Another learned potential climbed from 32 copies of the lowest tops. DFT tried 2 of the lowest paths, and a lower one may exist. Moves between sites and conformers are taken to be faster than the step. One calculator jumped between all these structures, which is the likely cause of any warning on its trajectory's energy.", "known_errors": ["Against 15 barriers of small molecules on Ru, Rh, Ir and NiAl, derived from measurements (three are those of functionals that match molecular beams, one of them RPBE), the mean absolute error was 0.41 eV (46% of the mean size) in rev-vdW-DF2, 0.50 (55%) in r²SCAN+rVV10, 0.35 (39%) in optB88-vdW and 0.16 (18%) in RPBE. On average rev-vdW-DF2 put the 7 from the gas 0.56 eV (77%) too low, the 5 splittings on the surface 0.29 eV (31%) too low and the 3 recombinations 0.28 eV (22%) too high. In rev-vdW-DF2, 29 differences between them of over 0.2 eV (0.87 on average) were 58% off, and 86% had the right sign. So rev-vdW-DF2 missed our pass mark (0.2 eV and 25%, with differences under 50% off and 85% right in sign). RPBE met it. Trends between faces are barely tested. No measured case had a halogen, a precursor or a large ligand, or was on Mo or a silicide.", "In all 26 whole reactions that were checked against tabulated enthalpies (of metal halides, carbonyls and RuO₄), all four methods put the way from the gaseous precursor to the film too far uphill, by a mean 1.6 to 1.9 eV a molecule (47% to 57% of the mean size). Their spread doesn't show this error, and how it's shared among the steps is unknown.", "A random 162 steps were searched again on PET-MAD alone, about three times as hard and from another seed. In rev-vdW-DF2 its top was over 0.1 eV lower (about 14% of a typical barrier) in 24, and that much higher in 11. Only 10 of the lower ones were converged saddles that lead to the products, and those were at most 0.5 eV lower.", "As a test of the program alone, VASP made r²SCAN+rVV10 single points on the same structures for 1099 steps of smaller fragments without spin. Its barriers differed from our DFT code's by a mean 0.004 eV (0.6% of their mean size), and by at most 0.03."], "outcome": "The top is a saddle that was converged on DFT's forces, with a negative curvature along its mode. DFT relaxations from its two sides gave the structures before and after it. Those could stop at 0.05 eV/Å, so either may be a shelf and no true minimum.", "top_above_the_reactants_eV": {"rev-vdW-DF2": 1.91, "r²SCAN+rVV10": 2.03, "optB88-vdW": 1.89, "RPBE": 1.88, "range": "0.15 eV, 8% of their mean size (0.14 eV without RPBE)"}, "reaction_energy_eV": {"rev-vdW-DF2": 1.18, "r²SCAN+rVV10": 1.24, "optB88-vdW": 1.17, "RPBE": 1.08, "range": "0.16 eV, 14% of their mean size (0.07 eV without RPBE)", "signs": "agree"}, "rates": {"about": "By transition-state theory, at kT/h over the highest in free energy of the top and the two sides, with no tunnelling, diffusion or count of equivalent paths. Where two fragments meet, a constant is per site, and is to be multiplied by both coverages. The adsorbate's atoms vibrate harmonically on a rigid slab, with imaginary modes and those under 50 cm⁻¹ raised to that, which understates the entropy of what is loosely bound.", "°C": [200, 300, 400], "forward": {"rev-vdW-DF2_zero_point_change_to_the_top_eV": -0.02, "rev-vdW-DF2_prefactor_over_the_top_at_300_°C_per_s": "6.7e+12", "log10_rate_constant_per_s": {"rev-vdW-DF2": [-7.3, -3.8, -1.3], "r²SCAN+rVV10": [-8.7, -4.9, -2.2], "optB88-vdW": [-7.2, -3.6, -1.2], "RPBE": [-7.0, -3.5, -1.1], "range": [1.7, 1.4, 1.1], "range_without_RPBE": [1.5, 1.3, 1.0]}}, "backward": {"rev-vdW-DF2_zero_point_change_to_the_top_eV": -0.01, "rev-vdW-DF2_prefactor_over_the_top_at_300_°C_per_s": "3.2e+12", "log10_rate_constant_per_s": {"rev-vdW-DF2": [4.9, 6.3, 7.2], "r²SCAN+rVV10": [4.2, 5.7, 6.7], "optB88-vdW": [4.9, 6.3, 7.2], "RPBE": [4.1, 5.6, 6.7], "range": [0.8, 0.7, 0.5], "range_without_RPBE": [0.7, 0.6, 0.5]}}}, "in_rev-vdW-DF2": {"apart": {"TiHNF*": "Ti to 1 N and 4 Ti; F to 1 Ti; H to 1 Ti; N to 1 Ti", "TiHN*": "Ti to 1 N and 4 Ti; H to 1 Ti; N to 1 Ti", "F*": "F to 1 Ti"}, "along_the_path": {"before": {"eV_against_the_top_on_the_structures_mesh": -1.92, "parting_Ti1–F2_Å": 1.96, "bonded": "Ti to 1 N and 4 Ti; F to 1 Ti; H to 1 Ti; N to 1 Ti"}, "top": {"eV_against_the_top_on_the_structures_mesh": 0.0, "parting_Ti1–F2_Å": 3.52, "bonded": "Ti to 1 N and 4 Ti; F to 2 Ti; H to 1 Ti; N to 1 Ti"}, "after": {"eV_against_the_top_on_the_structures_mesh": -0.66, "parting_Ti1–F2_Å": 4.86, "bonded": "Ti to 1 N and 4 Ti; F to 1 Ti; H to 1 Ti; N to 1 Ti"}}, "at_the_top": {"bonds_to_the_slab_Å": {"Ti1–N(s)": [1.95], "Ti1–Ti(s)": [2.76, 2.98, 3.06, 3.19], "F2–Ti(s)": [2.21, 2.29], "H3–Ti(s)": [1.97], "N4–Ti(s)": [1.93]}, "own_bonds_Å": {"Ti1–H3": 1.82, "Ti1–N4": 1.71}, "bader_charge_e": -0.99, "bader_charges_e": {"Ti1": 1.51, "F2": -0.78, "H3": -0.54, "N4": -1.17}, "work_function_eV": {"clean": 3.17, "with_it": 3.67}, "d_band_centre_of_the_bonded_atoms_when_clean_eV": 0.79, "largest_move_of_a_slab_atom_Å": 0.31, "wavenumbers_cm-1": "145i 125 177 220 231 302 312 532 600 840 999 1379", "structure_Å": "Ti1 0.00 0.00 2.01; F2 1.88 -2.97 1.75; H3 -0.15 1.81 1.89; N4 -1.66 -0.42 2.05; Ti(s) 0.64 -2.19 -0.02; Ti(s) -0.29 2.14 -0.05; Ti(s) 2.30 0.43 -0.16; Ti(s) -1.99 -0.47 0.15; N(s) 0.17 -0.02 0.06; Ti(s) 2.99 -3.71 0.00"}}, "run_times": ["a search for a fragment's poses with the learned potential PET-MAD (100 atoms): 627 s on 16 vCPUs (Intel Xeon).", "a search for a step's saddles with the learned potential PET-MAD (100 atoms): 849 s on 16 vCPUs (AMD EPYC).", "rev-vdW-DF2 search for a saddle and its ends in our DFT code, with the learned potential PET-MAD choosing the steps (100 atoms): 721 s on 16 vCPUs (AMD EPYC).", "rev-vdW-DF2 relaxation of a slab in our DFT code (96 atoms): 72 s on 16 vCPUs (Intel Xeon).", "rev-vdW-DF2 single point on a slab in our DFT code, with a search for lower electronic states, 3 runs (96 to 100 atoms): 50 to 427 s each on 16 vCPUs (AMD EPYC, Intel Xeon).", "r²SCAN+rVV10 single point on a slab in our DFT code, with a search for lower electronic states, 2 runs (96 to 100 atoms): 131 to 762 s each on 16 vCPUs (AMD EPYC, Intel Xeon).", "optB88-vdW single point on a slab in our DFT code, with a search for lower electronic states, 2 runs (96 to 100 atoms): 105 to 313 s each on 16 vCPUs (Intel Xeon).", "RPBE single point on a slab in our DFT code, with a search for lower electronic states, 2 runs (96 to 100 atoms): 47 to 60 s each on 16 vCPUs (Intel Xeon).", "searches for saddles and their ends with a learned potential, and not DFT (100 atoms): 6 s on one shared H100.", "rev-vdW-DF2 force constants of an adsorbate by finite differences in our DFT code (100 atoms): 1,711 s on 16 vCPUs (Intel Xeon)."]}